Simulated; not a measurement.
{"formula": "Sr2PdO3", "space_group": "Immm", "property": "infrared spectrum", "method": {"name": "r²SCAN, from the harmonic vibrations at Γ and the Born charges", "program": "dft", "known_error": "In our tests of r²SCAN on 200 measured infrared and Raman lines of 41 crystals, half of the frequencies were within 1.6% and nine in ten within 7%, soft ones worst, but no intensity was compared with a measurement."}, "notes": ["By symmetry, the optical modes are 2Ag + 2B2g + 2B3g, seen in Raman spectra alone; and 3B1u + 3B2u + 3B3u, seen in infrared spectra alone.", "The lines are at their harmonic, transverse frequencies, and a negative one is imaginary. Stability away from Γ wasn't calculated. Intensities are areas, averaged over directions and for a mole of the formula as it's written. A relative one has the largest as 100, and is null where symmetry forbids the line. Brackets give the direction of the field that is absorbed. Only the main shares of the kinetic energy are given. A line with no motion named may still stretch bonds."], "caution": "Some of these results are doubtful; see the notes after them.", "values": {"infrared_active_lines": 9, "strongest_line_cm-1": null, "as_calculated_for_the_unstable_structure": {"strongest_line_cm-1": 624, "its_intensity_km_per_mol": 1242, "total_intensity_km_per_mol": 3898, "highest_polar_longitudinal_frequency_cm-1": 724, "lines": [{"frequency_cm-1": -89, "symmetry": "B3u (∥ a)", "relative_intensity": 0, "raman_active": false, "kinetic_energy": "O 52%, Pd 36%"}, {"frequency_cm-1": 116, "symmetry": "B2g", "relative_intensity": null, "raman_active": true, "kinetic_energy": "Sr 94%"}, {"frequency_cm-1": 119, "symmetry": "B3g", "relative_intensity": null, "raman_active": true, "kinetic_energy": "Sr 99%"}, {"frequency_cm-1": 139, "symmetry": "B2u (∥ b)", "relative_intensity": 17, "raman_active": false, "kinetic_energy": "Sr 46%, Pd 43%"}, {"frequency_cm-1": 180, "symmetry": "B1u (∥ c)", "relative_intensity": 6, "raman_active": false, "kinetic_energy": "Pd 54%, Sr 38%"}, {"frequency_cm-1": 183, "symmetry": "B3u (∥ a)", "relative_intensity": 17, "raman_active": false, "kinetic_energy": "O 46%, Sr 32%, Pd 21%"}, {"frequency_cm-1": 188, "symmetry": "B2g", "relative_intensity": null, "raman_active": true, "kinetic_energy": "O 94%"}, {"frequency_cm-1": 207, "symmetry": "Ag", "relative_intensity": null, "raman_active": true, "kinetic_energy": "Sr 100%"}, {"frequency_cm-1": 241, "symmetry": "B1u (∥ c)", "relative_intensity": 26, "raman_active": false, "kinetic_energy": "O 92%"}, {"frequency_cm-1": 246, "symmetry": "B3u (∥ a)", "relative_intensity": 29, "raman_active": false, "kinetic_energy": "O 87%"}, {"frequency_cm-1": 270, "symmetry": "B3g", "relative_intensity": null, "raman_active": true, "kinetic_energy": "O 99%"}, {"frequency_cm-1": 316, "symmetry": "B2u (∥ b)", "relative_intensity": 19, "raman_active": false, "kinetic_energy": "O 89%"}, {"frequency_cm-1": 464, "symmetry": "B1u (∥ c)", "relative_intensity": 98, "raman_active": false, "kinetic_energy": "O 87%", "motion": "stretches Pd–O"}, {"frequency_cm-1": 544, "symmetry": "Ag", "relative_intensity": null, "raman_active": true, "kinetic_energy": "O 100%", "motion": "stretches Pd–O"}, {"frequency_cm-1": 624, "symmetry": "B2u (∥ b)", "relative_intensity": 100, "raman_active": false, "kinetic_energy": "O 86%", "motion": "stretches Pd–O"}]}}, "structure": {"cell": {"a": 3.533, "b": 4, "c": 12.797}, "sites": [["Sr", "4i", 0, 0, 0.353], ["Pd", "2a", 0, 0, 0], ["O", "2d", 0.5, 0, 0.5], ["O", "4i", 0, 0, 0.1602]], "relaxed_in": "r²SCAN", "starting_structure": "a measured one from the Crystallography Open Database"}, "ground_state": {"method": "r²SCAN", "program": "dft", "energy_above_hull_meV_per_atom": 0, "magnetic_order": "none"}, "notes_on_the_results": {"notes": ["The second strongest line, at 464 cm⁻¹, is 98% as strong as the strongest, so a small error could make them change places. No line or strength counts as a value, since the structure is unstable.", "The Born charges, as means over directions and each element's atoms, are 2.58 for Sr, 1.55 for Pd and −2.24 for O.", "An imaginary frequency means that in r²SCAN the crystal would distort along that vibration. Moving the atoms along the vibration at 89i cm⁻¹ would lower the space group to Imm2.", "The remaining notes are on the crystal's structure and ground state.", "In our tests on compounds of Rh, Ir, Pd, Pt or Au with oxygen or a halogen, so narrow a gap in r²SCAN was typically 45 to 65% narrower than HSE06's, which may itself be too wide."]}, "run_times": {"this_property": ["r²SCAN DFPT Γ-point phonons, permittivity and Born charges with their ground state (6 atoms, 243 k-points, 243-point k-mesh for the density and further k-points of its own for the field's response): 24 s on 16 vCPUs (AMD EPYC)."]}}